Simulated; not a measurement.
{"property": "core-level binding energies and their shifts (XPS)", "surface": "bare AlN(10-10)", "species": "SiHCl3 (trichlorosilane), after a reaction on the surface. It is split into Cl2HSi (bonded to the surface's Al and N) and Cl (bonded to the surface's Al). Within the adsorbate 1 Si–Cl bond opened.", "structure_from": "r²SCAN+rVV10 in our DFT code relaxed it, after a search with a learned potential. That search was for the whole adsorbate and met this product on the way, so other products may lie lower, and the barrier to it wasn't calculated. In that functional it lies at -3.78 eV from the clean slab and the free adsorbate.", "series": ["Core levels of the products of the adsorption of the chlorosilanes on bare AlN(10-10), changing the number of Cl", "Core levels of the products of the adsorption of SiHCl3 on the bare nonpolar faces of hexagonal semiconductors, changing the compound"], "slab": "The slab was cut from the bulk crystal, with 4 bilayers and a bare, relaxed back. The lowest 2 are held. Here its cell has 48 Al, 48 N, Si, H and 3 Cl in all, on 0.93 nm², which makes 1.08 of the added species per nm².", "definition": "A binding energy is the energy that takes one electron out of that atom's core shell, with the other electrons relaxed and the nuclei held, as in the main line of an X-ray photoelectron spectrum (XPS). It counts from the clean face's vacuum level, with the substrate's own lines held where they are on the clean face, as spectra are aligned in practice. A measured spectrum counts from the sample's Fermi level, and so lies several eV lower, so it's the distances between the lines here, the substrate's included, that compare with one. A shift is this line less the other, so that a positive one is a higher binding energy. Its initial-state part is the change in the depth of the shell's Kohn–Sham level without a hole, and its final-state part is the rest, which is negative where the hole is better screened. Satellites, multiplets and vibrations are left out.", "method": "Plane-wave PAW DFT in VASP 6.6.1, in r²SCAN, HSE06 and PBEsol, all on that one structure, with a cutoff of 450 eV, real-space projectors, Gaussian smearing of 0.05 eV, the Γ point, and the Coulomb kernel cut off across the vacuum. The PAW files are Al_GW, N_GW, Si_GW, H and Cl_GW. Each energy is the difference of two self-consistent total energies, with and without the hole (ΔSCF). The hole is spherical and has no spin, and the rest of the core is frozen. The runs have no spin. The electron leaves the slab. Our own classical correction turns the thin slab, with a hole in every cell, into a thick solid with one hole. It treats the hole as a charge in a layered dielectric (after Komsa and Pasquarello, Phys. Rev. Lett. 110, 095505, 2013), whose permittivity is the slab's own answer to a field in r²SCAN. With a hole the bands' fillings are held, with few or no empty bands, so VASP's warnings of too few bands and of their order are expected. The energy is minimised until a step gains under 3 meV, or for at most 16 steps (twice, if those still gain over 30), in PBEsol from the ground state's orbitals, and then in each other functional from the last one's. That aims at the state which grows out of the ground state, though where the hole pulls an empty level down, electrons can drift into it. Charges are Bader's, from critic2, and count the hole's own. They're only a rough guide to a shift, since a hole makes its atom's basin swell, and the border between two atoms of one element moves easily. So a species' gain of Bader electrons overstates what the hole draws from the slab, most of all where its atom is bonded to the surface. A bond here is a distance within about 0.4 Å of the sum of two covalent radii. For H that is 0.3 Å, so a line's fragment may be named without an H that bridges to the surface.", "scale": "The calculation gives only differences, so each functional is made to match one measured line of each element, which no shift depends on: Si 2p3/2 at 107.1 eV in SiH4 gas (our estimate from the 107.3 eV that Ozaki et al., 2016 give for Si 2p, which we take for the doublet's centre); Cl 2p3/2 at 207.39 eV in HCl gas (as given by Beach, 1985); Al 2p3/2 at 72.7 eV from the Fermi level in aluminium (as given by Preobrajenski et al., 2021), with HSE06 made to match r²SCAN on AlCl3 gas instead; N 1s at 405.52 eV in NH3 gas (as given by Jana and Herbert, 2023). ", "known_errors": "Our lab check was on OH, water and small molecules on oxides, half of them on TiO₂. r²SCAN missed 14 measured shifts between two lines of one element in one sample by 0.30 eV on average, or 11% of their mean size (HSE06 by 0.31 eV and PBEsol by 0.29 eV), and by 1.1 at most, and had the right sign in 14 of the 14 of 0.2 eV or more. It missed 4 distances between lines of unlike elements by 0.34 eV on average, or 0.16% (HSE06 by 0.26 eV and PBEsol by 0.53 eV), and by 0.5 at most. That met our own marks. It had no case like this one, with such a species on this sort of substrate, so these values' errors may be larger. The scale of Al is set in a metallic crystal, and carries over to other materials less well. On such scales r²SCAN's binding energies of gases were off from measurements by -0.1 to +0.1 eV for Sn, -1.2 to -0.3 eV for Ti, -1.1 to -0.3 eV for Cr, +0.3 to +0.4 eV for Fe and +0.2 to +0.9 eV for Co (at most 0.3%), and no other element was tested. A distance between such a line and another element's has that error too, and shifts between like compounds should be surer. On the molecules by which we chose the PAW files, r²SCAN's shifts differed on average from those of all-electron PySCF, whose whole core relaxes, by 0.18 eV for Si (7%; 6 molecules; 0.11 eV in the final-state part alone), 0.09 eV for Cl (3%; 7 molecules; 0.03 eV in the final-state part alone), 0.15 eV for Al (6%; 6 molecules; 0.09 eV in the final-state part alone) and 0.04 eV for N (1%; 8 molecules; 0.02 eV in the final-state part alone). In tests on a few insulators and semiconductors, a line moved by 0.03 eV on average and 0.16 at most with the holes twice as far apart, at the same coverage (21 holes, in PBEsol); by 0.03 eV on average and 0.10 at most with a thicker slab (9 holes, in PBEsol); by 0.01 eV on average and 0.08 at most with a finer k-mesh (15 holes, in PBEsol); by 0.03 eV on average and 0.13 at most with a cutoff of 600 eV and exact projectors (9 holes, in r²SCAN). Between our thin slabs of one compound, the distance of the substrate's own lines from each other varies by up to about 0.4 eV (0.7 in SrTiO₃). No shift of a surface species from a free molecule was checked against measurements, and such a one also has the error of the face's vacuum level. The lines are for this coverage, and include the field of the species in the other cells. In three PBEsol tests outside metals, a quarter of the coverage moved a line by 0.14 to 0.37 eV, or 14 to 27% of the species' change to the vacuum level. A line also depends on its structure: bonds 0.02 Å shorter moved one molecule's Hf 4f by 0.22 eV.", "substrate": {"about": "Its own lines are of a hole on one atom near the clean slab's middle, which is only 4 Å under its outermost atoms, moved by their initial-state shifts to the mean of that element's atoms there.", "binding_energy_eV": {"Al 2p3/2": {"r²SCAN": 77.53, "HSE06": 77.4, "PBEsol": 77.48}, "N 1s": {"r²SCAN": 401.11, "HSE06": 401.12, "PBEsol": 401.35}}, "electronic_permittivity_in_the_slab's_middle_in_r²SCAN": 4.3, "change_of_the_vacuum_level_from_the_clean_face's_in_r²SCAN_eV": 0.37}, "lines": [{"line": "Si 2p3/2", "atom": "Si1", "which_is": "Si in Cl2HSi, bonded to H and 2 Cl, and to N of the surface", "atoms_like_it_with_itself": 1, "bond_lengths_ang": {"H": [1.46], "Cl": [2.04, 2.24], "surface N": [1.72]}, "height_over_the_clean_face's_outermost_heavy_atom_ang": 1.9, "binding_energy_eV": {"r²SCAN": 107.55, "HSE06": 107.62, "PBEsol": 107.41}, "shifts": [{"from": "free SiHCl3's Si bonded to H and 3 Cl", "eV": {"r²SCAN": -1.99, "HSE06": -1.98, "PBEsol": -1.98}, "initial-state_part_in_r²SCAN_eV": -0.58, "final-state_part_in_r²SCAN_eV": -1.41}], "in_r²SCAN": {"bader_charge_without_and_with_the_hole_e": [2.81, 2.23], "species'_gain_of_bader_electrons_with_the_hole": 0.44, "correction_for_the_hole's_images_already_included_eV": 3.67}}, {"line": "Cl 2p3/2", "atom": "Cl2", "which_is": "Cl in Cl2HSi, bonded to Si, and to Al of the surface", "atoms_like_it_with_itself": 1, "bond_lengths_ang": {"Si": [2.24], "surface Al": [2.3]}, "height_over_the_clean_face's_outermost_heavy_atom_ang": 2.1, "binding_energy_eV": {"r²SCAN": 205.26, "HSE06": 205.21, "PBEsol": 205.22}, "shifts": [{"from": "free SiHCl3's Cl bonded to Si", "eV": {"r²SCAN": -1.34, "HSE06": -1.39, "PBEsol": -1.37}, "initial-state_part_in_r²SCAN_eV": 0.24, "final-state_part_in_r²SCAN_eV": -1.58}], "in_r²SCAN": {"bader_charge_without_and_with_the_hole_e": [-0.81, -0.06], "species'_gain_of_bader_electrons_with_the_hole": 0.18, "correction_for_the_hole's_images_already_included_eV": 3.65}}, {"line": "Cl 2p3/2", "atom": "Cl3", "which_is": "Cl, bonded to Al of the surface", "atoms_like_it_with_itself": 1, "bond_lengths_ang": {"surface Al": [2.16]}, "height_over_the_clean_face's_outermost_heavy_atom_ang": 2.1, "binding_energy_eV": {"r²SCAN": 203.85, "HSE06": 203.8, "PBEsol": 203.9}, "shifts": [{"from": "free SiHCl3's Cl bonded to Si", "eV": {"r²SCAN": -2.75, "HSE06": -2.8, "PBEsol": -2.68}, "initial-state_part_in_r²SCAN_eV": -1.24, "final-state_part_in_r²SCAN_eV": -1.51}], "in_r²SCAN": {"bader_charge_without_and_with_the_hole_e": [-0.8, -0.02], "species'_gain_of_bader_electrons_with_the_hole": 0.16, "correction_for_the_hole's_images_already_included_eV": 3.67}}, {"line": "Cl 2p3/2", "atom": "Cl4", "which_is": "Cl in Cl2HSi, bonded to Si", "atoms_like_it_with_itself": 1, "bond_lengths_ang": {"Si": [2.04]}, "height_over_the_clean_face's_outermost_heavy_atom_ang": 3.0, "binding_energy_eV": {"r²SCAN": 204.82, "HSE06": 204.79, "PBEsol": 204.8}, "shifts": [{"from": "free SiHCl3's Cl bonded to Si", "eV": {"r²SCAN": -1.78, "HSE06": -1.81, "PBEsol": -1.79}, "initial-state_part_in_r²SCAN_eV": -0.48, "final-state_part_in_r²SCAN_eV": -1.3}], "in_r²SCAN": {"bader_charge_without_and_with_the_hole_e": [-0.75, 0.01], "species'_gain_of_bader_electrons_with_the_hole": 0.18, "correction_for_the_hole's_images_already_included_eV": 3.83}}, {"line": "Al 2p3/2", "atom": "Al5", "which_is": "surface Al bonded to 3 N, and to Cl of the species", "atoms_like_it_with_itself": 1, "bond_lengths_ang": {"N": [1.76, 1.87, 1.88], "species Cl": [2.3]}, "height_over_the_clean_face's_outermost_heavy_atom_ang": -0.1, "binding_energy_eV": {"r²SCAN": 78.01, "HSE06": 77.91, "PBEsol": 77.93}, "shifts": [{"from": "the substrate's own line", "eV": {"r²SCAN": 0.48, "HSE06": 0.51, "PBEsol": 0.45}, "initial-state_part_in_r²SCAN_eV": 0.33, "final-state_part_in_r²SCAN_eV": 0.15}], "in_r²SCAN": {"bader_charge_without_and_with_the_hole_e": [2.39, 2.65], "correction_for_the_hole's_images_already_included_eV": 3.37}}, {"line": "Al 2p3/2", "atom": "Al6", "which_is": "surface Al bonded to 3 N, and to Cl of the species", "atoms_like_it_with_itself": 1, "bond_lengths_ang": {"N": [1.85, 1.85, 1.98], "species Cl": [2.16]}, "height_over_the_clean_face's_outermost_heavy_atom_ang": 0.0, "binding_energy_eV": {"r²SCAN": 78.77, "HSE06": 78.66, "PBEsol": 78.64}, "shifts": [{"from": "the substrate's own line", "eV": {"r²SCAN": 1.24, "HSE06": 1.26, "PBEsol": 1.15}, "initial-state_part_in_r²SCAN_eV": 1.07, "final-state_part_in_r²SCAN_eV": 0.17}], "in_r²SCAN": {"bader_charge_without_and_with_the_hole_e": [2.41, 2.66], "correction_for_the_hole's_images_already_included_eV": 3.42}}, {"line": "N 1s", "atom": "N7", "which_is": "surface N bonded to 3 Al, and to Si of the species", "atoms_like_it_with_itself": 1, "bond_lengths_ang": {"Al": [1.96, 1.97, 1.98], "species Si": [1.72]}, "height_over_the_clean_face's_outermost_heavy_atom_ang": 0.2, "binding_energy_eV": {"r²SCAN": 402.5, "HSE06": 402.53, "PBEsol": 402.65}, "shifts": [{"from": "the substrate's own line", "eV": {"r²SCAN": 1.39, "HSE06": 1.41, "PBEsol": 1.3}, "initial-state_part_in_r²SCAN_eV": 1.19, "final-state_part_in_r²SCAN_eV": 0.2}], "in_r²SCAN": {"bader_charge_without_and_with_the_hole_e": [-2.36, -1.77], "correction_for_the_hole's_images_already_included_eV": 3.48}}], "agreement_of_the_functionals": {"shifts_whose_sign_they_agree_on": 7, "shifts_whose_sign_they_disagree_on": 0, "their_mean_span": "0.07 eV, or 4% of the shifts' mean size"}, "clean_face's_top_atoms'_binding_energies_in_r²SCAN_eV": ["N bonded to 3 Al, 0.0 Å deep: 400.17", "Al bonded to 3 N, 0.2 Å deep: 78.31", "Al bonded to 4 N, 0.8 Å deep: 77.14", "N bonded to 4 Al, 0.8 Å deep: 401.69"], "structure": {"about": "In Å, with z along the outward normal. The atoms with lines are numbered, and the rest of the species and the slab's nearest atoms follow.", "cell_ang": [[10.556, 0.0, 0.0], [-4.685, 8.773, 0.0], [0.0, 0.0, 22.0]], "atoms": ["Si1 0.00 0.00 0.00", "Cl2 -0.98 2.00 0.22", "Cl3 1.48 -2.36 0.27", "Cl4 -1.38 -0.99 1.13", "Al5 -1.44 2.57 -1.96", "Al6 1.03 -2.05 -1.83", "N7 0.08 -0.32 -1.69", "H 1.20 0.39 0.72", "N -2.28 4.12 -1.97", "N -0.12 -3.20 -2.71", "N 2.61 -1.74 -2.75", "N 0.26 2.60 -2.72", "N -2.44 1.16 -2.70", "Al -1.60 -0.53 -2.66", "Al 1.20 0.97 -2.67", "Al -1.17 5.35 -2.68", "Al -3.92 3.88 -2.67", "Al -2.75 1.72 -4.54", "Al -0.03 3.18 -4.55", "Al 1.28 4.00 -2.08", "Al 3.64 -0.40 -2.06", "Al -4.16 1.09 -2.07", "N 2.81 1.15 -1.85", "N -2.66 -1.77 -1.88", "Al -0.39 -2.68 -4.53", "Al 2.32 -1.23 -4.55", "Al -1.83 -3.32 -2.07", "N -1.28 -1.00 -4.48", "N 1.41 0.44 -4.49", "N -3.66 3.38 -4.53", "N -0.90 4.85 -4.54", "N -1.11 1.91 -5.41"]}, "run_times": ["the ground state of a slab in VASP, in PBEsol and then r²SCAN and then HSE06, with its answer to a field (101 atoms): 548 s on 16 vCPUs (Intel Xeon).", "a core hole of a slab in VASP, in PBEsol and then r²SCAN and then HSE06, 7 runs (101 atoms): 266 to 550 s each on 16 vCPUs (AMD EPYC, Intel Xeon)."]}